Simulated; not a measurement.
{"formula": "La6SiSe2S3", "space_group": "C2/m", "property": "surface energy and work function", "of": {"face": "(0 0 1)", "terminations": ["Se, with La at 0.60 Å beneath it as cut", "La, with S at 0.66 Å beneath it as cut"]}, "method": {"name": "r²SCAN+rVV10 on a slab", "program": "dft", "known_error": "In our r²SCAN tests, work functions were 0.2 eV too low on average and up to 0.7 (37 faces of 16 crystals), and five elements' mean surface energies within 21% of measurement; compounds' are untested."}, "notes": ["The surface stress is rough: in our test on one face of a metal, it went from 0.8 to 1.9 N/m with the mesh and the thickness.", "The cut breaks 10.2 La–S (2.94 to 3.01 Å) and 7.6 La–Se (3.07 to 3.08 Å) bonds per nm², for the two new faces together.", "The slab's two sides differ, so its energy and stress are their means, and any pair of numbers is in the order of the terminations.", "The slab is bare and stoichiometric. A learned potential (PET-OMat) chose its cut and starting positions, from which r²SCAN+rVV10 relaxed it, with its middle held. A reconstruction may have been missed, and no other thickness was tried."], "structure": {"cell": {"a": 18.486, "b": 4.255, "c": 8.48, "beta": 102.97}, "sites": [["La", "4i", 0.1619, 0, 0.5907], ["La", "4i", 0.1652, 0, 0.0738], ["La", "4i", 0.4983, 0, 0.248], ["Si", "2a", 0, 0, 0], ["Se", "4i", 0.3309, 0, 0.6631], ["S", "2c", 0, 0, 0.5], ["S", "4i", 0.3324, 0, 0.1683]], "relaxed_in": "r²SCAN+rVV10", "starting_structure": "a calculated one from the Alexandria database", "slab": {"atoms": 24, "thickness_A": 16.5, "surface_cell": {"a": 4.25, "b": 9.48, "gamma": 77.0}}}, "values": {"mean_surface_energy_J_per_m2": 1.24, "work_function_eV": [3.22, 2.68], "mean_tensile_surface_stress_averaged_over_directions_N_per_m": 0.4, "outer_atoms_move_out_from_slab_middle_A": [{"Se": -0.01}, {"La": -0.14}]}, "ground_state": {"method": "r²SCAN+rVV10", "program": "dft", "energy_above_hull_meV_per_atom": 18, "magnetic_order": "none"}, "notes_on_the_results": {"notes": ["Another cut of this face gives 1.25 J/m².", "Another cut of this face gives 1.26 J/m², as the mean of its two sides."]}, "run_times": {"this_property": ["The learned potential PET-OMat, first guess at the structure, which DFT may not use (12 atoms): 7 s on 4 vCPUs (AMD EPYC).", "The learned potential PET-OMat, screening and relaxations of candidate slabs, 3 runs (at most 112 atoms): from 33 s (1 face) to 3.0 min (17 faces) on 16 vCPUs (AMD EPYC), summing to 4.2 min.", "r²SCAN+rVV10 relaxation in a fixed cell, 5 runs (cell with vacuum): from 53 s (48 atoms, 12 k-points, 4 steps) to 84 s (24 atoms, 36 k-points, 5 steps) on 16 vCPUs, summing to 5.6 min.", "r²SCAN+rVV10 single point, 9 runs: from 27 s (24 atoms, 91 k-points, cell with vacuum) to 92 s (24 atoms, 78 k-points, cell with vacuum) on 16 vCPUs (AMD EPYC), summing to 7.3 min.", "Together these used 4.6 vCPU-hours.", "These runs were for 5 cuts of its faces together."]}}